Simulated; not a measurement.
{"formula": "Ti7GaN2", "space_group": "Fm-3m", "property": "optical response and colour of a metal", "method": {"name": "r²SCAN", "program": "dft", "known_error": "In our tests on 21 metals, its reflectance near 633 nm missed the measured one by 4 percentage points in the median, but by 19 to 28 in copper, TiN and AuAl₂, and in an earlier test by 38 in VN."}, "notes": ["The spectrum is that of independent particles, without local fields or spin–orbit coupling. The free electrons' damping isn't calculated, but taken as 0.1 eV. The transitions between bands are smeared by 0.1 eV, and their lifetimes, which would smooth peaks and dips, are left out.", "A reflectance is a flat surface's at normal incidence, and the colour is that of its mirror reflection in daylight. They and ε are means over polarisations. The film is free-standing and has that mean ε, and the sunlight is AM1.5G. The sphere is far smaller than the wavelength, and a value for a range is a mean over photon energy.", "These are the figures of the magnetic order that is given, and can change much with that order. The plasma energy and colour can be far off if the moments are false.", "The lowest plasmon is taken as the first energy at which ε₁ rises through zero with an ε₂ under 2, or under 5 if that zero is sharp. The strongest peak of energy loss can lie far higher. Over 8 eV ε₁ often grazes zero, so the plasmon can be many eV wide, and another zero could have counted. Its energy hasn't been tested against measurement.", "The remaining notes are on the crystal's structure and ground state.", "r²SCAN can give a metal moments that are too large, or that the real one lacks, and can choose the wrong order."], "structure": {"cell": {"a": 8.257}, "sites": [["Ti", "4a", 0, 0, 0], ["Ti", "24d", 0, 0.25, 0.25], ["Ga", "4b", 0.5, 0.5, 0.5], ["N", "8c", 0.25, 0.25, 0.25]], "relaxed_in": "r²SCAN", "starting_structure": "a calculated one, made by putting other elements into a structure from the Materials Project or the Crystallography Open Database and relaxing it with the learned potential PET-OMat"}, "values": {"unscreened_plasma_energy_of_free_electrons_eV": 2.74, "lowest_plasmon_eV": 14.57, "interband_onset_eV": null, "reflectance_percent": {"450 nm": 51, "550 nm": 52, "633 nm": 50, "650 nm": 52}, "permittivity_at_633_nm": {"ε1": 4.2, "ε2": 20}, "interband_ε2": {"0.5 eV": 48, "0.75 eV": 35, "1 eV": 35, "1.25 eV": 22, "1.5 eV": 24, "2 eV": 19, "3 eV": 16, "5 eV": 9.1}, "colour_CIELAB": {"L*": 77, "a*": -3, "b*": 1, "C*": 3}, "sunlight_absorbed_by_an_opaque_piece_percent": 46, "daylight_through_a_10_nm_film_percent": 21, "absorption_of_a_small_sphere_in_water_um2_per_um3": {"400 to 700 nm": 13, "700 to 1350 nm": 5.2}, "mean_interband_ε2_from_800_to_2500_nm": 31}, "ground_state": {"method": "r²SCAN", "program": "dft", "energy_above_hull_meV_per_atom": 71, "magnetic_order": "ferromagnetic"}, "notes_on_the_results": {"notes": ["The mean ε₁ first rises through zero at 0.80 eV, but with an ε₂ of 33 that is too damped to count as a plasmon. The lowest zero that is sharp, or has little loss, is the plasmon at 14.57 eV.", "The mean ε₂ of the transitions between bands is already over 1 at 0.3 eV, the lowest energy that is looked at, so no onset is given. A clear window, in which it stays under 1 just above the plasmon, is looked for only where the plasmon lies under 5 eV.", "Between 0.5 and 5 eV, a small sphere of it in water absorbs with its most prominent peak at 3.36 eV, where its cross-section for each volume is 26 μm² per μm³ and ε is 0.33 + 13i. By 5 eV that cross-section has risen further, to 57. The sphere's plasmon needs ε₁ near −3.5 and a small ε₂."]}, "run_times": {"this_property": ["r²SCAN single point with independent-particle optics (10 atoms, 1,024 k-points, 79 empty bands, spin-polarised): 13 min on 4 vCPUs (AMD EPYC)."]}}